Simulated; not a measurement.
{"formula": "Cu3V4S8", "space_group": "Cm", "property": "band gap", "method": {"name": "HSE06, without phonons or spin–orbit coupling", "program": "dft", "known_error": "In our tests on 44 magnetic insulators of 3d metals, HSE06 missed the measured gap, mostly an edge of absorption, by 0.7 eV on average, and was usually too wide."}, "notes": ["Whether the gap is direct is judged in the zone of the magnetic cell, which is twice as large as the crystal's primitive cell and folds its bands.", "HSE06 can open a false gap in a magnetic chalcogenide, pnictide or intermetallic compound of V, Cr, Fe, Co or Ni that is really a metal, or make a real gap far too wide: in one of our tests three times the measured one.", "The remaining notes are on the crystal's structure and ground state.", "r²SCAN can choose the wrong magnetic order, or give one to a crystal that really has none."], "caution": "The crystal's structure or ground state is in some doubt; see the notes after the results.", "values": {"band_gap_eV": 0.68, "gap_type": "direct", "least_direct_gap_eV": 0.68}, "structure": {"cell": {"a": 11.951, "b": 6.956, "c": 7.285, "beta": 123.43}, "sites": [["Cu", "2a", 0, 0, 0], ["Cu", "4b", 0.2441, 0.2418, -0.0059], ["V", "2a", 0.3618, 0, 0.5716], ["V", "2a", 0.8352, 0, 0.566], ["V", "4b", 0.1077, 0.274, 0.5601], ["S", "2a", 0.0906, 0, 0.7832], ["S", "2a", 0.1192, 0, 0.3619], ["S", "2a", 0.6036, 0, 0.3203], ["S", "2a", 0.6008, 0, 0.8122], ["S", "4b", 0.3498, 0.2502, 0.8064], ["S", "4b", 0.3648, 0.2516, 0.3548]], "relaxed_in": "r²SCAN", "starting_structure": "a measured one from the Crystallography Open Database"}, "ground_state": {"method": "r²SCAN", "program": "dft", "energy_above_hull_meV_per_atom": 73, "band_gap_eV": 0.06, "magnetic_order": "antiferromagnetic", "kind_of_order_is_decided_in_this_method": false}, "notes_on_the_results": {"notes": ["The remaining notes are on the crystal's structure and ground state.", "Its volume ends 5% larger than in the measured structure from which it began, which is beyond the usual error.", "The magnetic order is undecided, since the lowest states are too close to rank with confidence.", "Against the structure on which the magnetic orders were first compared, the lowest one's relaxation shifts atoms by up to 0.12 Å.", "Calculated moments can open a gap as narrow as this crystal's in one that is really a metal, as r²SCAN's do in TaSe₂, though a real gap may also be wider."]}, "run_times": {"this_property": ["HSE06 single point with band energies, 3 runs (30 atoms, 18 k-points, spin-polarised): from 18 min (bands at 7 k-points) to 22 min (bands at 5 k-points) on 32 vCPUs (AMD EPYC), summing to 62 min.", "PBEsol+U single point, 6 runs (30 atoms, 9 k-points, spin-polarised): 73 s to 2.3 min each on 4 vCPUs (AMD EPYC), summing to 12 min.", "PBEsol+U search for the lowest filling of the orbitals (30 atoms, 9 k-points, spin-polarised, light settings): 15 min on 4 vCPUs (AMD EPYC).", "Together these used 35 vCPU-hours."]}}